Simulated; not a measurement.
{"series": "Ions by the loss of L from GeCl2L (L neutral), in the gas", "what_changes": "the ligand L", "about": "These values are gathered from the members' own records, and the series may have further members that aren't given here. A pair of members is compared in the methods that have both. The methods disagree on it if two put it in opposite orders, each by more than any stated margin, and it's otherwise too close to tell if one is within that margin. Signs are counted likewise. A percentage is null where the mean size is within the margin. Agreement between methods doesn't show that they're right.", "quantities": [{"quantity": "the threshold at 0 K of dissociative ionisation, in eV", "methods_and_checks": ["A threshold is the least energy that an electron has to bring for the parts at rest, with no barrier or resonance calculated, and a negative one means that the step gives out energy. Single points in PySCF, in a triple-zeta basis with diffuse functions (quadruple zeta for CCSD(T)), on ωB97X-D3(BJ) structures, with a shared spin–orbit shift and, unless the value is vertical, zero-point energy. A member may never have been made. Each ion has the lowest form that any start reached. Other isomers weren't searched for, and may lie lower. The check that follows covers only the members that are marked as within it. On 16 measured thresholds of dissociative ionisation (of halomethanes, three hydrides and three carbonyls), ωB97M-V is off by a mean of 0.25 eV (2.1%), which passes the limit of 3% that was set beforehand, as do its trends."], "members": [{"member": "e⁻ + GeCl2(C2H4) → GeCl2⁺ + C2H4 + 2 e⁻ (L = C2H4, ethylene)", "note": "GeCl2(C2H4) has its C2H4 only loosely held, 2.8 Å from Ge at the nearest, with no true bond.", "ωB97M-V": 10.38, "PBE0-D3(BJ)": 10.35, "r²SCAN-D4": 10.29, "B2GP-PLYP-D3(BJ)": 10.37, "CCSD(T)": 10.38}, {"member": "e⁻ + GeCl2(CO) → GeCl2⁺ + CO + 2 e⁻ (L = CO, carbonyl)", "ωB97M-V": 10.25, "PBE0-D3(BJ)": 10.19, "r²SCAN-D4": 10.13, "B2GP-PLYP-D3(BJ)": 10.23, "CCSD(T)": 10.26}, {"member": "e⁻ + GeCl2(PH3) → GeCl2⁺ + PH3 + 2 e⁻ (L = PH3, phosphine)", "ωB97M-V": 10.47, "PBE0-D3(BJ)": 10.51, "r²SCAN-D4": 10.44, "B2GP-PLYP-D3(BJ)": 10.53, "CCSD(T)": 10.51}, {"member": "e⁻ + GeCl2(PMe3) → GeCl2⁺ + PMe3 + 2 e⁻ (L = PMe3, trimethylphosphine)", "ωB97M-V": 11.2, "PBE0-D3(BJ)": 11.28, "r²SCAN-D4": 11.21, "B2GP-PLYP-D3(BJ)": 11.3, "CCSD(T)": 11.26}, {"member": "e⁻ + GeCl2(NH3) → GeCl2⁺ + NH3 + 2 e⁻ (L = NH3, ammine)", "ωB97M-V": 10.97, "PBE0-D3(BJ)": 10.91, "r²SCAN-D4": 10.88, "B2GP-PLYP-D3(BJ)": 10.93, "CCSD(T)": 10.99}, {"member": "e⁻ + GeCl2(NHMe2) → GeCl2⁺ + HNMe2 + 2 e⁻ (L = NHMe2, dimethylamine)", "ωB97M-V": 11.27, "PBE0-D3(BJ)": 11.2, "r²SCAN-D4": 11.18, "B2GP-PLYP-D3(BJ)": 11.29, "CCSD(T)": 11.36}, {"member": "e⁻ + GeCl2(NMe3) → GeCl2⁺ + NMe3 + 2 e⁻ (L = NMe3, trimethylamine)", "ωB97M-V": 11.27, "PBE0-D3(BJ)": 11.19, "r²SCAN-D4": 11.16, "B2GP-PLYP-D3(BJ)": 11.32, "CCSD(T)": 11.38}, {"member": "e⁻ + GeCl2(py) → GeCl2⁺ + pyridine + 2 e⁻ (L = py, pyridine)", "ωB97M-V": 11.09, "PBE0-D3(BJ)": 11.04, "r²SCAN-D4": 11.02, "B2GP-PLYP-D3(BJ)": 11.14}, {"member": "e⁻ + GeCl2(NCMe) → GeCl2⁺ + MeCN + 2 e⁻ (L = NCMe, acetonitrile)", "ωB97M-V": 10.61, "PBE0-D3(BJ)": 10.52, "r²SCAN-D4": 10.48, "B2GP-PLYP-D3(BJ)": 10.59, "CCSD(T)": 10.61}, {"member": "e⁻ + GeCl2(OH2) → GeCl2⁺ + H2O + 2 e⁻ (L = OH2, aqua)", "ωB97M-V": 10.68, "PBE0-D3(BJ)": 10.57, "r²SCAN-D4": 10.56, "B2GP-PLYP-D3(BJ)": 10.6, "CCSD(T)": 10.65}, {"member": "e⁻ + GeCl2(OMe2) → GeCl2⁺ + Me2O + 2 e⁻ (L = OMe2, dimethyl ether)", "ωB97M-V": 10.81, "PBE0-D3(BJ)": 10.68, "r²SCAN-D4": 10.68, "B2GP-PLYP-D3(BJ)": 10.8, "CCSD(T)": 10.86}, {"member": "e⁻ + GeCl2(thf) → GeCl2⁺ + THF + 2 e⁻ (L = thf, tetrahydrofuran)", "ωB97M-V": 10.95, "PBE0-D3(BJ)": 10.81, "r²SCAN-D4": 10.81, "B2GP-PLYP-D3(BJ)": 10.95}, {"member": "e⁻ + GeCl2(SMe2) → GeCl2⁺ + Me2S + 2 e⁻ (L = SMe2, dimethyl sulfide)", "ωB97M-V": 10.91, "PBE0-D3(BJ)": 10.92, "r²SCAN-D4": 10.88, "B2GP-PLYP-D3(BJ)": 10.96, "CCSD(T)": 10.94}], "agreement": {"margin": 0.05, "all methods": {"on_each_member's_sign": {"agree": 13, "disagree": 0}, "on_each_pair's_order": {"agree": 70, "disagree": 2, "too_close_to_tell": 6}}, "PBE0-D3(BJ) against ωB97M-V": {"on_each_member's_sign": {"agree": 13, "disagree": 0}, "on_each_pair's_order": {"agree": 70, "disagree": 2, "too_close_to_tell": 6}, "mean_difference": -0.0531, "mean_absolute_difference_as_percent_of_the_mean_size": 0.7, "mean_absolute_difference_in_changes_between_members_as_percent_of_their_mean_size": 18.5}, "r²SCAN-D4 against ωB97M-V": {"on_each_member's_sign": {"agree": 13, "disagree": 0}, "on_each_pair's_order": {"agree": 71, "disagree": 0, "too_close_to_tell": 7}, "mean_difference": -0.0877, "mean_absolute_difference_as_percent_of_the_mean_size": 0.8, "mean_absolute_difference_in_changes_between_members_as_percent_of_their_mean_size": 13.0}, "B2GP-PLYP-D3(BJ) against ωB97M-V": {"on_each_member's_sign": {"agree": 13, "disagree": 0}, "on_each_pair's_order": {"agree": 71, "disagree": 0, "too_close_to_tell": 7}, "mean_difference": 0.0115, "mean_absolute_difference_as_percent_of_the_mean_size": 0.4, "mean_absolute_difference_in_changes_between_members_as_percent_of_their_mean_size": 14.2}, "CCSD(T) against ωB97M-V": {"on_each_member's_sign": {"agree": 11, "disagree": 0}, "on_each_pair's_order": {"agree": 52, "disagree": 0, "too_close_to_tell": 3}, "mean_difference": 0.0345, "mean_absolute_difference_as_percent_of_the_mean_size": 0.4, "mean_absolute_difference_in_changes_between_members_as_percent_of_their_mean_size": 11.4}}}, {"quantity": "the threshold at 0 K of dissociative attachment, with the electron on what remains, in eV", "methods_and_checks": ["A threshold is the least energy that an electron has to bring for the parts at rest, with no barrier or resonance calculated, and a negative one means that the step gives out energy. Single points in PySCF, in a triple-zeta basis with diffuse functions (quadruple zeta for CCSD(T)), on ωB97X-D3(BJ) structures, with a shared spin–orbit shift and, unless the value is vertical, zero-point energy. A member may never have been made. Each ion has the lowest form that any start reached. Other isomers weren't searched for, and may lie lower. Thresholds of attachment aren't checked against measurements."], "members": [{"member": "e⁻ + GeCl2(C2H4) → GeCl2⁻ + C2H4 (L = C2H4, ethylene)", "note": "GeCl2(C2H4) has its C2H4 only loosely held, 2.8 Å from Ge at the nearest, with no true bond.", "ωB97M-V": -1.17, "PBE0-D3(BJ)": -1.16, "r²SCAN-D4": -1.23, "B2GP-PLYP-D3(BJ)": -1.13, "CCSD(T)": -1.22}, {"member": "e⁻ + GeCl2(CO) → GeCl2⁻ + CO (L = CO, carbonyl)", "ωB97M-V": -1.3, "PBE0-D3(BJ)": -1.32, "r²SCAN-D4": -1.39, "B2GP-PLYP-D3(BJ)": -1.28, "CCSD(T)": -1.34}, {"member": "e⁻ + GeCl2(PH3) → GeCl2⁻ + PH3 (L = PH3, phosphine)", "ωB97M-V": -1.08, "PBE0-D3(BJ)": -1.0, "r²SCAN-D4": -1.07, "B2GP-PLYP-D3(BJ)": -0.98, "CCSD(T)": -1.09}, {"member": "e⁻ + GeCl2(PMe3) → GeCl2⁻ + PMe3 (L = PMe3, trimethylphosphine)", "ωB97M-V": -0.35, "PBE0-D3(BJ)": -0.23, "r²SCAN-D4": -0.31, "B2GP-PLYP-D3(BJ)": -0.2, "CCSD(T)": -0.34}, {"member": "e⁻ + GeCl2(NH3) → GeCl2⁻ + NH3 (L = NH3, ammine)", "ωB97M-V": -0.58, "PBE0-D3(BJ)": -0.59, "r²SCAN-D4": -0.63, "B2GP-PLYP-D3(BJ)": -0.57, "CCSD(T)": -0.6}, {"member": "e⁻ + GeCl2(NHMe2) → GeCl2⁻ + HNMe2 (L = NHMe2, dimethylamine)", "ωB97M-V": -0.28, "PBE0-D3(BJ)": -0.31, "r²SCAN-D4": -0.33, "B2GP-PLYP-D3(BJ)": -0.21, "CCSD(T)": -0.23}, {"member": "e⁻ + GeCl2(NMe3) → GeCl2⁻ + NMe3 (L = NMe3, trimethylamine)", "ωB97M-V": -0.28, "PBE0-D3(BJ)": -0.32, "r²SCAN-D4": -0.35, "B2GP-PLYP-D3(BJ)": -0.18, "CCSD(T)": -0.21}, {"member": "e⁻ + GeCl2(py) → GeCl2⁻ + pyridine (L = py, pyridine)", "ωB97M-V": -0.46, "PBE0-D3(BJ)": -0.47, "r²SCAN-D4": -0.5, "B2GP-PLYP-D3(BJ)": -0.36}, {"member": "e⁻ + GeCl2(NCMe) → GeCl2⁻ + MeCN (L = NCMe, acetonitrile)", "ωB97M-V": -0.94, "PBE0-D3(BJ)": -0.98, "r²SCAN-D4": -1.03, "B2GP-PLYP-D3(BJ)": -0.92, "CCSD(T)": -0.98}, {"member": "e⁻ + GeCl2(OH2) → GeCl2⁻ + H2O (L = OH2, aqua)", "ωB97M-V": -0.87, "PBE0-D3(BJ)": -0.93, "r²SCAN-D4": -0.95, "B2GP-PLYP-D3(BJ)": -0.91, "CCSD(T)": -0.94}, {"member": "e⁻ + GeCl2(OMe2) → GeCl2⁻ + Me2O (L = OMe2, dimethyl ether)", "ωB97M-V": -0.74, "PBE0-D3(BJ)": -0.83, "r²SCAN-D4": -0.84, "B2GP-PLYP-D3(BJ)": -0.7, "CCSD(T)": -0.74}, {"member": "e⁻ + GeCl2(thf) → GeCl2⁻ + THF (L = thf, tetrahydrofuran)", "ωB97M-V": -0.6, "PBE0-D3(BJ)": -0.7, "r²SCAN-D4": -0.71, "B2GP-PLYP-D3(BJ)": -0.56}, {"member": "e⁻ + GeCl2(SMe2) → GeCl2⁻ + Me2S (L = SMe2, dimethyl sulfide)", "ωB97M-V": -0.64, "PBE0-D3(BJ)": -0.58, "r²SCAN-D4": -0.63, "B2GP-PLYP-D3(BJ)": -0.55, "CCSD(T)": -0.65}], "agreement": {"margin": 0.05, "all methods": {"on_each_member's_sign": {"agree": 13, "disagree": 0}, "on_each_pair's_order": {"agree": 70, "disagree": 2, "too_close_to_tell": 6}}, "PBE0-D3(BJ) against ωB97M-V": {"on_each_member's_sign": {"agree": 13, "disagree": 0}, "on_each_pair's_order": {"agree": 70, "disagree": 2, "too_close_to_tell": 6}, "mean_difference": -0.01, "mean_absolute_difference_as_percent_of_the_mean_size": 7.2, "mean_absolute_difference_in_changes_between_members_as_percent_of_their_mean_size": 18.4}, "r²SCAN-D4 against ωB97M-V": {"on_each_member's_sign": {"agree": 13, "disagree": 0}, "on_each_pair's_order": {"agree": 71, "disagree": 0, "too_close_to_tell": 7}, "mean_difference": -0.0523, "mean_absolute_difference_as_percent_of_the_mean_size": 8.6, "mean_absolute_difference_in_changes_between_members_as_percent_of_their_mean_size": 13.3}, "B2GP-PLYP-D3(BJ) against ωB97M-V": {"on_each_member's_sign": {"agree": 13, "disagree": 0}, "on_each_pair's_order": {"agree": 71, "disagree": 0, "too_close_to_tell": 7}, "mean_difference": 0.0569, "mean_absolute_difference_as_percent_of_the_mean_size": 8.8, "mean_absolute_difference_in_changes_between_members_as_percent_of_their_mean_size": 14.6}, "CCSD(T) against ωB97M-V": {"on_each_member's_sign": {"agree": 11, "disagree": 0}, "on_each_pair's_order": {"agree": 52, "disagree": 0, "too_close_to_tell": 3}, "mean_difference": -0.01, "mean_absolute_difference_as_percent_of_the_mean_size": 4.5, "mean_absolute_difference_in_changes_between_members_as_percent_of_their_mean_size": 11.4}}}]}